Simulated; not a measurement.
{"property": "capture of carriers at a defect's level", "host": "silicon", "formula": "Si", "space_group": "Fd-3m", "defect": "Ag on a site of Si", "symbol": "Ag_Si", "level": "(0/-1)", "series": ["Capture at the levels of Ag_Si in silicon", "Capture at the (0/-1) level of Ag_Si in silicon, alone and with a neighbouring defect", "Capture at the (0/-1) level of defects on a site of Si in silicon", "Capture at the (0/-1) level of Ag on a group-IV site, in several hosts"], "method": "Every value is calculated by DFT, and not measured, in our plane-wave PAW DFT code. Each is under its method's name: the screened hybrid HSE06; DD-r²SCAN, which is r²SCAN with a share of 1/ε∞ = 0.089 of unscreened exact exchange; the middle-range hybrid HISS; or plain r²SCAN, whose gap is too narrow. The cell has 216 sites, on r²SCAN's lattice, with a shifted 2×2×2 k-mesh and smooth cutoffs centred on 330 eV (HSE06 and HISS) and 420 eV (DD-r²SCAN and r²SCAN). Each charge's start came from a search of many sites, shapes and spins in r²SCAN and HSE06, on an earlier build. HSE06 relaxed those starts. To find two states that a downhill path joins, one charge's structure is then given the other charge and relaxed. Each method relaxed both states at those spins, and followed each along the line through the minima, with closed shells kept unpolarised. Lower electronic states were searched for at both minima's structures, and not at the other points. The points take a looser SCF tolerance than the default, which moved a test's energy by under 0.2 meV. Where the carrier leaves its orbital on the defect, the difference of the two curves is extended as a straight line. Levels have Kumagai and Oba's correction (Phys. Rev. B 89, 195205), and count from that method's own band edges. Cross-sections follow Alkauskas, Yan and Van de Walle (Phys. Rev. B 90, 075202), on each method's anharmonic curves. All take HSE06's electron–phonon coupling with the bands within 26 meV of the edge, uncorrected for the cell's charge, and a point charge's Sommerfeld factor at HSE06's harmonic mean mass. That analysis is by our own code. There is no spin–orbit coupling, dispersion term, vibrational entropy or narrowing of the gap by vibrations.", "lab_check": {"result": "This kind missed most of the marks that were set before it was compared with measurements. Only its levels passed. The figures are HSE06's, mostly for Si, Ge and GaN, and no gate oxide or silicon nitride was checked.", "levels": "Passed in HSE06 and DD-r²SCAN, and missed in the other two. 55 of 57 were found, and missed by 0.13 eV on average (10% of the gap), and by up to 0.67. DD-r²SCAN's missed by 0.13, HISS's by 0.18 and r²SCAN's by 0.28. Differences within a host missed by 0.14 eV, which is 90% of their mean size, though those over 0.2 eV had the right sign in 93% of pairs. The only three in oxides (Ga₂O₃ and ZnO) were all about 0.4 eV too shallow (34 to 71% of their depth). HSE06's gaps of GaN and AlN are 8% too narrow, and the other hybrids' 5 to 16% too wide. Oxides' gaps may be further off.", "relaxation_energies": "Missed. 20 were too large by 0.17 eV on average (53% of the measured mean), as an offset and not a factor, and the other hybrids' were larger still. In GaN about 0.07 eV of that comes from how the measured ones are defined. Changes within a host were good to 28%, and those over 0.1 eV had the right sign in 96% of pairs. Ten phonon energies were 37% too low, largely as they leave out the ions beyond the cell.", "light": "Missed. All 16 energies were too low, by 0.45 eV on average (17%; DD-r²SCAN's missed by 12% and HISS's by 11%) and by up to 1.3 in ZnO, though changes over 0.2 eV within a host all had the right sign. Ten widths in GaN were within 11% on average, but their order was unreliable.", "cross_sections": "Missed badly. 30 of 44 got a value. The 16 that release under three times their relaxation energy were off by a median factor of 10, and by up to 10⁵. The other 14 were off by a median factor of about 6,000, and by up to 10¹⁰ or more, nearly all too low, as were all 7 at attractive centres.", "barriers": "Missed. The cross-sections' own had a value for only 11, which missed by 0.02 eV on average, or as much as their size. Of the 16 classical barriers on the curves, 8 were under 0.1 eV, and the rest were 0.12 to 2.3 eV. So a high barrier or a small cross-section here doesn't show that the real capture is slow."}, "known_error": "A random sample, of 69 levels of 25 defects, was repeated in HSE06 in a cell about twice as large, at one k-point. In gaps over 2 eV the levels moved by 0.3% of the gap on average, the relaxation energies by 1.5% of their mean and the barriers by 5% of theirs. In narrower gaps those were 1.3%, 7% and 27%, the last mostly in a few cases. Cross-sections typically moved under twofold, but at worst by over 10⁵ (in Ge). By the later, fuller set of those repeats, about one in nine distances between the minima, and one in seven Huang–Rhys factors, moved by 10% or more. Searching 26 crossings in all coordinates changed their barriers by about 20% of their mean, and lowered 5 by over 0.1 eV. In a small cell, VASP's HSE06 repeated 172 sums of the two relaxation energies to 0.3% of their mean in the wider gaps, and to 0.5% in the narrower. In one more it ended in another electronic state, and was 55% higher. A barrier that rests on an extended curve is rough. Searching 61 defects again, with three times the random moves, found a lower state at 7 of their 183 stable charges (4%).", "definitions": "Q is the mass-weighted distance along the straight line from the higher charge's minimum (x = 0) to the lower's (x = 1). A charge's relaxation energy is its energy at the other's structure above its own minimum. Its phonon energy is from the cell's curvature along Q about that minimum, and its Huang–Rhys factor counts the phonons in its relaxation. A barrier on the curves is the least classical energy at which the two states meet, with the carrier at its band's edge. Tunnelling or a crossing off the line can make a real activation energy far lower, and a repulsive centre's field adds to it. Marcus's is (released − λ)²/4λ, for the mean relaxation energy λ, where the two are within twofold. A capture is inverted if it releases more than the final charge's relaxation energy. Light's energies are vertical ones, between the level and that band's edge. They're given where they lie in the gap and both charges keep the carrier on the defect, and don't show that it glows. A width is at half height, for a Gaussian. It takes one vibration along the line for all those in the cell, and so is narrower than they would give wherever soft and stiff ones both take part. A cross-section is for direct capture by many phonons alone, into one final structure, and is the coefficient over √(3kT/m), with the density-of-states mass. It leaves out capture through excited or hydrogen-like states, other vibrations, Auger capture and light, so a real one can be far larger. The carrier is taken to be in its band, though many oxides trap holes by themselves. A host's atom between the sites, with an empty site beside it, has sometimes just swung aside by about 1 Å, with its bonds whole. A small v is a vacancy.", "notes_with_values_in_HSE06_unless_they_name_another_method": ["Some of these results are doubtful; see the notes after them."], "band_gap_eV": {"HSE06": 1.14, "DD-r²SCAN": 1.15, "HISS": 1.42, "r²SCAN": 0.77}, "level_above_valence_band_eV": {"HSE06": 0.66, "DD-r²SCAN": 0.66, "HISS": 0.84, "r²SCAN": 0.48}, "distance_between_the_minima_u½Å": {"HSE06": 1.73, "DD-r²SCAN": 1.67, "HISS": 1.68, "r²SCAN": 1.34}, "longest_move_of_an_atom_Å": {"HSE06": 0.11, "DD-r²SCAN": 0.1, "HISS": 0.12, "r²SCAN": 0.09}, "states": [{"charge": 0, "net_spin_μB": 1, "structure_in_HSE06": "One Ag lies on a 4-fold site of Si, with 4 Si at 2.47 to 2.50 Å.", "relaxation_energy_eV": {"HSE06": 0.08, "DD-r²SCAN": 0.08, "HISS": 0.11, "r²SCAN": 0.06}, "phonon_energy_meV": {"HSE06": 16, "DD-r²SCAN": 16, "HISS": 19, "r²SCAN": 17}, "Huang_Rhys_factor": {"HSE06": 4.9, "DD-r²SCAN": 4.8, "HISS": 5.8, "r²SCAN": 3.3}}, {"charge": -1, "net_spin_μB": 2, "structure_in_HSE06": "One Ag lies on a 4-fold site of Si, with 4 Si at 2.41 to 2.47 Å.", "relaxation_energy_eV": {"HSE06": 0.12, "DD-r²SCAN": 0.12, "HISS": 0.13, "r²SCAN": 0.05}, "phonon_energy_meV": {"HSE06": 19, "DD-r²SCAN": 19, "HISS": 22, "r²SCAN": 19}, "Huang_Rhys_factor": {"HSE06": 6.2, "DD-r²SCAN": 6.0, "HISS": 6.2, "r²SCAN": 2.8}}], "electron_capture": {"reaction": "Ag_Si(0) + e⁻ → Ag_Si(-1)", "centre": "neutral", "energy_released_eV": {"HSE06": 0.48, "DD-r²SCAN": 0.49, "HISS": 0.58, "r²SCAN": 0.3}, "barrier_rests_on_an_extended_curve_in": "HSE06, DD-r²SCAN, HISS and r²SCAN", "barrier_on_the_curves_eV": {"HSE06": "0.2 to 0.6, by whether the extension is straight or follows the carrier's eigenvalue, whose 0.6 is usually the nearer", "DD-r²SCAN": "0.2 to 0.6, by whether the extension is straight or follows the carrier's eigenvalue, whose 0.6 is usually the nearer", "r²SCAN": "0.5 to 0.8, by where the extension begins"}, "Marcus's_barrier_eV": {"HSE06": 0.36, "DD-r²SCAN": 0.38, "HISS": 0.43, "r²SCAN": 0.27}, "emitted_light_eV": {"HSE06": 0.36, "DD-r²SCAN": 0.37, "HISS": 0.45, "r²SCAN": 0.24}, "its_width_at_0_K_eV": {"r²SCAN": 0.05}, "absorbed_light_that_frees_the_carrier_eV": {"HSE06": 0.56, "DD-r²SCAN": 0.56, "HISS": 0.69, "r²SCAN": 0.35}, "no_cross_section": "The curves give none."}, "hole_capture": {"reaction": "Ag_Si(-1) + h⁺ → Ag_Si(0)", "centre": "attractive", "energy_released_eV": {"HSE06": 0.66, "DD-r²SCAN": 0.66, "HISS": 0.84, "r²SCAN": 0.48}, "barrier_on_the_curves_eV": {"HSE06": "not found, as the level stops moving", "DD-r²SCAN": "not found, as the level stops moving", "HISS": "not found, as the level stops moving", "r²SCAN": "not found, as the level stops moving"}, "Marcus's_barrier_eV": {"HSE06": 0.8, "DD-r²SCAN": 0.82, "HISS": 1.07, "r²SCAN": 0.8}, "emitted_light_eV": {"HSE06": 0.58, "DD-r²SCAN": 0.58, "HISS": 0.73, "r²SCAN": 0.42}, "its_width_at_0_K_eV": {"HSE06": 0.06, "DD-r²SCAN": 0.07, "HISS": 0.09, "r²SCAN": 0.06}, "absorbed_light_that_frees_the_carrier_eV": {"HSE06": 0.78, "DD-r²SCAN": 0.78, "HISS": 0.97, "r²SCAN": 0.53}, "no_cross_section": "The curves give none."}, "agreement_between_methods": {"the_level_lies": {"in the gap's upper half": "HSE06, DD-r²SCAN, HISS and r²SCAN"}, "the_electron's_capture_is": {"inverted": "HSE06, DD-r²SCAN, HISS and r²SCAN"}, "the_hole's_capture_is": {"inverted": "HSE06, DD-r²SCAN, HISS and r²SCAN"}, "range_of_λ_among_the_hybrids_as_percent_of_its_mean": 22}, "atoms_in_HSE06": {"orbital_that_takes_the_carrier": "By Löwdin's projections at x = 0.5 and one k-point, which can make like atoms differ, it has 41% on Si4 (mostly p), 8% on Ag1 (mostly d) and 6% on Si2 (mostly p), and 8% on the half of the atoms that is furthest from the defect.", "bonds_and_near_distances_that_change_most_Å_from_0_to_-1": ["Si4–Ag1 2.501 → 2.412", "Si1–Ag1 2.469 → 2.411", "Si6–Si1 2.338 → 2.305", "Si5–Si4 2.335 → 2.305", "Si7–Si5 2.359 → 2.330", "Si6–Si8 2.357 → 2.330"], "columns": "atom | place at x = 0, in Å from the defect's middle | move to x = 1, in Å | moments at x = 0 and 1, in μB", "nearest_atoms": ["Ag1 | 0.00 0.00 0.00 | 0.01 0.01 -0.09 | 0.17 0.34", "Si1 | 1.43 1.43 -1.42 | 0.05 0.02 0.08 | 0.21 0.11", "Si2 | -1.42 1.43 1.43 | 0.01 -0.05 -0.03 | 0.21 0.27", "Si3 | 1.43 -1.42 1.43 | -0.02 0.04 -0.03 | 0.21 0.27", "Si4 | -1.44 -1.44 -1.45 | -0.02 0.01 0.11 | -0.25 0.11", "Si5 | -2.73 -2.73 0.01 | -0.05 -0.04 -0.02 | -0.02 0.00", "Si6 | 2.74 2.74 0.01 | 0.06 0.05 -0.01 | -0.01 0.00", "Si7 | -4.09 -4.09 -1.36 | -0.03 -0.03 0.00 | -0.03 0.00", "Si8 | 4.10 4.10 -1.36 | 0.04 0.04 0.00 | 0.01 0.00"]}, "curves_in_HSE06": {"columns": "x | Q in u½Å | the cell's energy in eV above its own minimum, of Ag_Si(0) | of Ag_Si(-1). Brackets mark a point that the curve leaves out, as one charge's electrons are changing their state there or before it, and a dash one that wasn't obtained.", "points": ["-4.90 | -8.46 | 2.573 | (3.138)", "-3.60 | -6.22 | 1.395 | (1.861)", "-2.42 | -4.17 | 0.615 | (0.958)", "-1.25 | -2.16 | 0.158 | (0.369)", "0.00 | 0.00 | 0.000 | (0.120)", "0.25 | 0.43 | 0.005 | 0.074", "0.50 | 0.86 | 0.021 | 0.033", "0.75 | 1.29 | 0.046 | 0.008", "1.00 | 1.73 | 0.078 | 0.000", "2.03 | 3.51 | (0.262) | 0.142", "3.11 | 5.37 | – | 0.599", "4.23 | 7.31 | – | 1.391", "5.45 | 9.41 | – | 2.578"]}, "host_crystal": {"primitive_cell_Å": ["0.0000 2.7221 -2.7221", "-2.7221 -2.7221 0.0000", "0.0000 2.7221 2.7221"], "supercell_matrix": [[-3, -6, -3], [-3, 0, 3], [-3, 0, -3]], "nearest_image_Å": 16.3, "means_over_directions_in_HSE06": {"optical_permittivity": 11.22, "static_permittivity": 11.2}, "masses_of_one_band_and_valley_in_HSE06": {"electron": {"density_of_states": 0.32, "harmonic_mean": 0.26}, "hole": {"density_of_states": 0.57, "harmonic_mean": 0.22}}}, "notes_on_the_results": {"notes_with_values_in_HSE06_unless_they_name_another_method": ["The search's lowest Ag_Si(0) in HSE06 had three unpaired electrons. A distorted one with a single unpaired electron was chosen by hand instead, as the likelier real state.", "Ag_Si(-1) has parallel spins that are shared among several atoms, which a hybrid's single determinant may favour too much.", "In the search for starts Ag_Si(-1) had another spin within 0.1 eV, so its spin is undecided.", "In r²SCAN the search's lowest Ag_Si(-1) had a net spin of 0 μB, but that method's values here are at HSE06's spin.", "In HSE06, DD-r²SCAN, HISS and r²SCAN the level stops moving along the line before it reaches the valence band. An excited state, which an extended curve may follow, or other motions could still take it there, so this doesn't show that holes are captured slowly.", "In HSE06 and DD-r²SCAN Ag_Si(-1) changes its electronic state on the way to the conduction band, probably as its remaining hole hops to the carrier's atom. Its curve is extended from before that change.", "In HISS the range of the electron's barrier includes an extension from a point at which a second electron probably hops, which tends to be too high.", "In HISS the curves leave out one or more points at or between the minima, from where the energy or slope breaks from their trend, so barriers beyond that are less sure."]}, "run_times": ["HSE06 relaxation and search for lower electronic states in our DFT code, 3 runs (216 atoms): 73 to 75 s each on one H200.", "HSE06 in our DFT code: both charges' relaxations, the points of both curves, and the searches for lower electronic states (216 atoms): 523 s on one H200.", "HSE06 relaxation of the perfect supercell, and band edges in the primitive cell, in our DFT code (216 atoms): 14 s on one H100.", "HSE06 electron–phonon couplings with the band edges in our DFT code (216 atoms): 304 s on one H200.", "DD-r²SCAN in our DFT code: both charges' relaxations, the points of both curves, and the searches for lower electronic states (216 atoms): 865 s on one H200.", "DD-r²SCAN relaxation of the perfect supercell, and band edges in the primitive cell, in our DFT code (216 atoms): 18 s on one H100.", "HISS in our DFT code: both charges' relaxations, the points of both curves, and the searches for lower electronic states (216 atoms): 511 s on one H200.", "HISS relaxation of the perfect supercell, and band edges in the primitive cell, in our DFT code (216 atoms): 37 s on one H200.", "r²SCAN in our DFT code: both charges' relaxations, the points of both curves, and the searches for lower electronic states (216 atoms): 3,250 s on 32 vCPUs (AMD EPYC).", "r²SCAN relaxation of the perfect supercell, and band edges in the primitive cell, in our DFT code (216 atoms): 38 s on 32 vCPUs (AMD EPYC)."]}